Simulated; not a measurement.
{"formula": "BaNb2O6", "space_group": "Pbam", "property": "doping limits", "method": {"name": "r²SCAN supercells of the charged native defects, at one k-point, corrected for their size, and set against HSE06's band edges", "program": "VASP 6.6.1, with our DFT code for the band edges and the permittivity, and pydefect 0.10.1 for the correction", "known_error": "Where two crystals' limits differed by 0.75 eV or more, the one with the lower value had reached the higher measured carrier density in 26 of 26 p-type pairs, mostly against three oxides, and 36 of 47 n-type ones, and in wide gaps the limits can be too hopeful by 0.7 eV or more."}, "notes": ["A limit is the Fermi level at which the first of these native defects costs nothing, and says nothing of whether a dopant dissolves or is shallow.", "Aligned by the mean electrostatic potential, HSE06's valence-band top lies 0.71 eV below r²SCAN's, and its conduction-band bottom 0.34 eV above r²SCAN's, whose gap is 3.04 eV with the supercell's settings. HSE06 can make a gap this wide too narrow, and both limits too hopeful. In our tests the limits were up to 0.7 eV too hopeful in main-group oxides and nitrides, and the gaps fell shortest in salts, while those of titanates and a tantalate were about right. The chemical potentials are bounded by the crystal's competing phases, calculated in our DFT code with r²SCAN at 0 K, and by O₂ at 1000 K and 1 bar, with free energies from CODATA and the NIST-JANAF tables. Any lower form of its own formula is ignored.", "The remaining notes are on the crystal's structure and ground state.", "A measured crystal that otherwise matches it is reported with a distortion to a lower symmetry, which the calculated one lacks.", "In a wide-gap oxide of Ti, V, Nb, Ta, Mo or W, the gap in r²SCAN is typically 0 to 15% below the measured edge of absorption, by our tests."], "values": {"host_band_gap_eV": 4.08, "p_type_limit_above_valence_band_eV": 1.24, "n_type_limit_below_conduction_band_eV": -0.34, "growth_for_these_limits": "the best for each doping", "are_only_lower_bounds": true}, "structure": {"cell": {"a": 6.13, "b": 10.47, "c": 3.897}, "sites": [["Ba", "2a", 0, 0, 0], ["Nb", "4h", 0.0447, 0.3483, 0.5], ["O", "4g", 0.0925, 0.3483, 0], ["O", "4h", 0.1136, 0.8048, 0.5], ["O", "4h", 0.1955, 0.5397, 0.5]], "relaxed_in": "r²SCAN", "starting_structure": "a measured one from the Crystallography Open Database"}, "ground_state": {"method": "r²SCAN", "program": "our DFT code", "energy_above_hull_meV_per_atom": 0, "magnetic_order": "none"}, "notes_on_the_results": {"notes": ["The limits are from vacancies of Ba, Nb and O; interstitial Ba, Nb and O; the antisites O on Ba, O on Nb, Ba on O, Nb on O and Nb on Ba. Net charges are in brackets, with any spin. With its electrons paired, each is taken at its usual charges, or, if it has none, at growing charges of both signs, up to one that is too great for it, and beyond 4 only as far as its ions' full charges lead. Unpaired electrons are tried where one of those states has a level for them. A listed state needn't be the defect's stable one anywhere in the gap, and at a high charge may include carriers that the host traps beside it. The supercell has 72 atoms, and its images lie 9.9 Å apart. There, at one mean-value k-point, away from Γ, VASP relaxed 85 defect structures with PBEsol, and then, with r²SCAN, each defect's best at each charge that it held. A relaxation stops, often at its first step in the second functional, once it is predicted to gain under 4 meV more in the first or 8 meV in the second, and that gain is counted. One that runs out of steps may have up to 50 meV left. The size correction (after Kumagai and Oba) uses a static permittivity of 17 to over 200 by axis.", "p-type limit: 1.24 eV, counted from the valence-band top into the gap. With the Fermi level there, the O vacancy (2+) costs nothing. This is in the growth that favours p-type doping most, with chemical potentials, counted from the elements at 0 K, of −5.74 eV for Ba, −7.88 eV for Nb and −1.10 eV for O, in equilibrium with O₂ gas at 1000 K and 1 bar and solid Ba₂Nb₂O₇ (structure by analogy).", "In that growth, with the Fermi level at the valence-band top, the formation energies, in the order in which the donors would pin it, are −2.48 eV for the O vacancy (2+), −8.36 eV for Nb on O (7+), −5.92 eV for interstitial Nb (5+), −5.81 eV for Nb on O (6+, spin 1/2), −3.05 eV for interstitial Nb (4+, spin 1/2), −2.96 eV for Ba on O (4+), −2.98 eV for Nb on O (5+), −1.24 eV for Nb on Ba (3+), −0.09 eV for interstitial Ba (2+), 0.61 eV for Nb on O (4+, spin 1/2), 0.83 eV for Ba on O (3+, spin 1/2), 1.40 eV for Nb on Ba (2+, spin 1/2), 3.63 eV for Nb on O (3+), 3.90 eV for Ba on O (2+), 4.27 eV for O on Ba (2+), 6.80 eV for Nb on O (2+, spin 1/2), 4.62 eV for O on Ba (+, spin 1/2) and 11.05 eV for Nb on O (+). Around the O vacancy (2+), its 2 nearest Nb (at first 1.97 Å away) move about 0.15 Å outwards.", "n-type limit: −0.34 eV, counted from the conduction-band bottom into the gap, and so inside the band. Only with the Fermi level there would the Nb vacancy (5−) cost nothing. In a gap this wide, the error in that edge leaves it open whether n-type doping is hindered. This is in the growth that favours n-type doping most, with chemical potentials, counted from the elements at 0 K, of −3.15 eV for Ba, −0.77 eV for Nb and −3.90 eV for O, in equilibrium with solid BaNb₈O₁₄ from the Materials Project and solid Ba₉Nb₁₀O₃₀ from the Materials Project.", "In that growth, with the Fermi level at the conduction-band bottom, the formation energies, in the order in which the acceptors would pin it, are 1.69 eV for the Nb vacancy (5−), 0.74 eV for the Ba vacancy (2−), 2.04 eV for O on Ba (5−, spin 1/2), 1.99 eV for O on Ba (4−), 1.06 eV for interstitial O (2−), 4.23 eV for the Nb vacancy (4−, spin 1/2), 4.10 eV for O on Ba (3−, spin 1/2), 7.10 eV for O on Nb (5−), 8.23 eV for O on Nb (4−, spin 1/2), 5.49 eV for O on Ba (2−), 3.39 eV for interstitial O (−, spin 1/2), 10.19 eV for O on Nb (3−), 4.91 eV for Nb on O (−), 11.78 eV for O on Nb (2−, spin 1/2) and 14.88 eV for O on Nb (−). Where a defect costs more at a greater charge, by these energies it never takes that charge with the Fermi level in the gap. Around the Nb vacancy (5−), its 6 nearest O (at first 1.87 to 2.21 Å away) move by 0.2 to 0.4 Å outwards.", "O on Ba (4+), O on Ba (3+) and O on Nb (+) are left out, since each doesn't hold that charge here, and takes electrons from the valence band or from distant atoms. O on Nb (7−), O on Nb (6−), Ba on O (2−), Ba on O (−), Nb on O (3−) and Nb on O (2−) are left out, since each doesn't hold that charge here, and gives electrons to the conduction band or to distant atoms. Whether a defect holds a charge was tested only in PBEsol or r²SCAN, so a state that is left out might be held with the Fermi level between r²SCAN's band edge and HSE06's. The n-type limit lies beyond r²SCAN's own band edge, so such a state could pin the Fermi level sooner. A hole or an electron in a wide orbital that is made of a band's own states is taken to move with that band's edge from r²SCAN to HSE06. The formation energies above include that change, which is 0.34 eV for Ba on O (3+, spin 1/2), 0.67 eV for Nb on O (+) and 0.34 eV for O on Ba (5−, spin 1/2).", "A self-trapped electron in the perfect crystal, which isn't counted here, costs nothing with the Fermi level perhaps 0.20 eV below the conduction-band bottom, so by this method it pins the Fermi level there first.", "The remaining notes are on the crystal's structure and ground state.", "The crystal's relaxation began in space group P2_1/c with 18 atoms in the primitive cell, and ended within 0.03 Å of the higher symmetry of space group Pbam."]}, "run_times": {"this_property": ["Our DFT code, r²SCAN single point (18 atoms, 36 k-points): 12 s on 4 vCPUs (AMD EPYC).", "Our DFT code, r²SCAN single point (18 atoms, 150 k-points): 9 s on 16 vCPUs (AMD EPYC).", "Our DFT code, HSE06 single point with band energies (18 atoms, 30 k-points, bands at 3 k-points): 81 s on 16 vCPUs (Intel Xeon).", "Our DFT code, r²SCAN single point with band energies (18 atoms, 84 k-points, bands at 4 k-points): 15 s on 4 vCPUs (AMD EPYC).", "Our DFT code, r²SCAN DFPT Γ-point phonons, permittivity and Born charges with their ground state (18 atoms, 36 k-points, 36-point k-mesh for the density and further k-points of its own for the field's response): 37 s on 16 vCPUs (AMD EPYC).", "Our DFT code, r²SCAN DFPT Γ-point phonons with their ground state (18 atoms, 150 k-points): 2.1 min on 16 vCPUs (Intel Xeon).", "pydefect, finite-size charge corrections, 118 runs: 2 to 4 s each on 4 vCPUs, summing to 5.6 min.", "Its runs, timed or not, include those on the perfect crystal, and any on an element, but not those behind its hull of competing phases."]}}